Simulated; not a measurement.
{"formula": "Hf6Rh7Ga16", "space_group": "Fm-3m", "property": "optical response and colour of a metal", "method": {"name": "r²SCAN", "program": "dft", "known_error": "In our tests on 21 metals, its reflectance near 633 nm missed the measured one by 4 percentage points in the median, but by 19 to 28 in copper, TiN and AuAl₂, and in an earlier test by 38 in VN."}, "notes": ["The spectrum is that of independent particles, without local fields or spin–orbit coupling. The free electrons' damping isn't calculated, but taken as 0.1 eV. The transitions between bands are smeared by 0.1 eV, and their lifetimes, which would smooth peaks and dips, are left out.", "A reflectance is a flat surface's at normal incidence, and the colour is that of its mirror reflection in daylight. They and ε are means over polarisations. The film is free-standing and has that mean ε, and the sunlight is AM1.5G. The sphere is far smaller than the wavelength, and a value for a range is a mean over photon energy. The dip is the lowest clear local minimum from 390 to 750 nm, and its place is only rough.", "The lowest plasmon is taken as the first energy at which ε₁ rises through zero with an ε₂ under 2, or under 5 if that zero is sharp. The strongest peak of energy loss can lie far higher. Over 8 eV ε₁ often grazes zero, so the plasmon can be many eV wide, and another zero could have counted. Its energy hasn't been tested against measurement."], "structure": {"cell": {"a": 12.248}, "sites": [["Hf", "24e", 0.3091, 0, 0], ["Rh", "4a", 0, 0, 0], ["Rh", "24d", 0, 0.25, 0.25], ["Ga", "32f", 0.1224, 0.1224, 0.1224], ["Ga", "32f", 0.3442, 0.3442, 0.3442]], "relaxed_in": "r²SCAN", "starting_structure": "a calculated one from the Materials Project"}, "values": {"unscreened_plasma_energy_of_free_electrons_eV": 2.57, "lowest_plasmon_eV": 17.57, "interband_onset_eV": null, "reflectance_percent": {"450 nm": 50, "550 nm": 53, "633 nm": 49, "650 nm": 48}, "permittivity_at_633_nm": {"ε1": 10, "ε2": 20}, "dip_in_reflectance": {"wavelength_nm": 700, "reflectance_percent": 45}, "interband_ε2": {"0.5 eV": 60, "0.75 eV": 28, "1 eV": 32, "1.25 eV": 20, "1.5 eV": 18, "2 eV": 20, "3 eV": 15, "5 eV": 12}, "colour_CIELAB": {"L*": 77, "a*": -5, "b*": 2, "C*": 5}, "sunlight_absorbed_by_an_opaque_piece_percent": 47, "daylight_through_a_10_nm_film_percent": 20, "absorption_of_a_small_sphere_in_water_um2_per_um3": {"400 to 700 nm": 13, "700 to 1350 nm": 6.1}, "mean_interband_ε2_from_800_to_2500_nm": 28}, "ground_state": {"method": "r²SCAN", "program": "dft", "energy_above_hull_meV_per_atom": 46, "magnetic_order": "none"}, "notes_on_the_results": {"notes": ["The mean ε₁ first rises through zero at 0.86 eV, but with an ε₂ of 29 that is too damped to count as a plasmon. The lowest zero that is sharp, or has little loss, is the plasmon at 17.57 eV.", "Up to 8 eV, the mean ε₂ of the transitions between bands has local peaks of 25 at 2.3 eV and 13 at 4.6 eV. It is already over 1 at 0.3 eV, the lowest energy that is looked at, so no onset is given. A clear window, in which it stays under 1 just above the plasmon, is looked for only where the plasmon lies under 5 eV.", "Between 0.5 and 5 eV, a small sphere of it in water absorbs with its most prominent peak at 3.67 eV, where its cross-section for each volume is 34 μm² per μm³ and ε is 0.79 + 9.4i. The sphere's plasmon needs ε₁ near −3.5 and a small ε₂."]}, "run_times": {"this_property": ["r²SCAN single point with independent-particle optics (29 atoms, 5×5×5 k-mesh, 446 bands, k·p interpolation between the k-points): 3.0 min on 4 vCPUs (AMD EPYC)."]}}